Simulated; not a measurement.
{"formula": "Ti5TaZn4", "space_group": "P4/mmm", "property": "Bader charges", "method": {"name": "r²SCAN, with Bader's analysis of the density", "program": "our DFT code", "known_error": "In our tests on over 100 crystals, our DFT code's and VASP's mean charges of an element differed by 0.01 e in the median, and by about 0.3 e at most, in perchlorates, where our DFT code's match a calculation with all the electrons."}, "notes": ["Sites are numbered by element in the order of the structure's list, and are given only where an element's atoms differ by 0.05 e or more.", "A Bader charge is not an oxidation state: in a salt it's usually smaller, and in an alloy it also counts how the atoms share the space.", "Our own script averages the atoms' charges, and gives any maximum of the density on a bond between two like atoms of a non-metal or metalloid to those atoms.", "Electrons between the atoms, as in an electride, count as an atom's unless the density has a maximum there.", "The values leave out spin–orbit coupling.", "The remaining notes are on the crystal's structure and ground state.", "r²SCAN can give a metal moments that are too large, or that the real one lacks, and can choose the wrong order."], "values": {"mean_charges_e": {"Ti": 1.05, "Ta": -0.91, "Zn": -1.08}, "charges_of_unlike_sites_e": {"Ti1": 1.1, "Ti2": 1.07, "Ti3": 0.99}, "mean_basin_volumes_Å3": {"Ti": 12.1, "Ta": 22.8, "Zn": 18.9}}, "structure": {"cell": {"a": 3.207, "c": 15.46}, "sites": [["Ti", "1a", 0, 0, 0], ["Ti", "2g", 0, 0, 0.1953], ["Ti", "2g", 0, 0, 0.3932], ["Ta", "1d", 0.5, 0.5, 0.5], ["Zn", "2h", 0.5, 0.5, 0.097], ["Zn", "2h", 0.5, 0.5, 0.2945]], "relaxed_in": "r²SCAN", "starting_structure": "a calculated one from the Alexandria database"}, "ground_state": {"method": "r²SCAN", "program": "our DFT code", "energy_above_hull_meV_per_atom": 41, "magnetic_order": "antiferromagnetic"}, "run_times": {"this_property": ["Our DFT code, r²SCAN single point with Bader charges (20 atoms, 288 k-points, spin-polarised): 43 s on 16 vCPUs (AMD EPYC)."]}}